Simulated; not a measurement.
{"formula": "Ir4Ge5", "space_group": "P-4c2", "property": "surface energy and band edges", "of": {"face": "(1 0 4)", "terminations": ["Ge, with Ge at 0.17 Å and Ge at 0.72 Å beneath it as cut", "Ge, with 2 Ge at 0.26 Å beneath it as cut"]}, "method": {"name": "r²SCAN on a slab", "program": "dft", "known_error": "In our r²SCAN tests on ten faces, ionisation energies were 0.8 eV too low on average and up to 1.7 (MgO and ZnO), and seven faces' affinities 0.4 eV off on average and up to 1.2; the surface energy is untested."}, "notes": ["The band edges given are the crystal's own.", "Broken Ge–Ge bonds may be left dangling, and a face that rebonds can have a far lower energy and other band edges.", "The surface stress is rough: in our test on one face of a metal, it went from 0.8 to 1.9 N/m with the mesh and the thickness.", "The cut parts a slightly buckled plane of atoms, and a face that ends in the whole plane can have very different values.", "The slab's two sides differ, so its energy and stress are their means, and any pair of numbers is in the order of the terminations.", "The slab is bare and stoichiometric. A learned potential (PET-OMat) chose its cut and starting positions, from which r²SCAN relaxed it, with its middle held. A reconstruction may have been missed.", "The values leave out spin–orbit coupling.", "The remaining notes are on the crystal's structure and ground state.", "In an intermetallic compound, boride, carbide or silicide of a transition metal, the gap in r²SCAN can be too wide as well as too narrow."], "caution": "Some of these results are doubtful; see the notes after them.", "structure": {"cell": {"a": 5.643, "c": 18.365}, "sites": [["Ir", "2a", 0, 0, 0.25], ["Ir", "2c", 0, 0, 0], ["Ir", "4h", 0.5, 0.5, 0.1361], ["Ir", "4i", 0, 0.5, 0.0557], ["Ir", "4i", 0, 0.5, 0.3237], ["Ge", "4e", 0.3222, 0.3222, 0.25], ["Ge", "8j", 0.1465, 0.2252, 0.6448], ["Ge", "8j", 0.1961, 0.341, 0.4445]], "relaxed_in": "r²SCAN", "starting_structure": "a calculated one from the Materials Project", "slab": {"atoms": 180, "thickness_A": 17.8, "surface_cell": {"a": 5.64, "b": 29.1, "gamma": 90.0}}}, "values": {"mean_surface_energy_J_per_m2": 1.51, "ionisation_energy_eV": [4.69, 4.6], "electron_affinity_eV": [4.46, 4.37], "work_function_eV": [4.76, 4.67], "mean_tensile_surface_stress_averaged_over_directions_N_per_m": 0.7, "outer_atoms_move_out_from_slab_middle_A": [{"Ge": -0.37}, {"Ge": -0.31}]}, "ground_state": {"method": "r²SCAN", "program": "dft", "energy_above_hull_meV_per_atom": 0, "magnetic_order": "none"}, "notes_on_the_results": {"notes": ["Relaxing forms new Ir–Ge bonds of 2.55 Å in place of severed ones.", "It moves Ge atoms by up to 1.5 Å, so the values are of a face that has rearranged, and may no longer end as it was cut.", "The slab has no gap, because its faces have states of their own or charge passes between them. Moments or a larger reconstruction could open a gap and lower the energy.", "HSE06 wasn't run on this slab, and so gives no band edges, but it gives the crystal a gap of 0.43 eV. In our tests on eight semiconductors of Ru or Ir, HSE06's gaps were 0.3 eV wider than measured on average, and r²SCAN's were the nearer in six.", "The cut breaks 19.5 Ir–Ge (2.40 to 3.06 Å) and 3.7 Ge–Ge (2.84 to 2.85 Å) bonds per nm², besides 2.4 Ir–Ir (2.92 to 3.00 Å) contacts, for the two new faces together.", "Another cut of this face gives 1.47 J/m², as the mean of its two sides.", "The remaining notes are on the crystal's structure and ground state.", "Learned potentials relaxed some other structures of this formula and put them higher, and DFT didn't calculate them, so one may still be lower.", "The ground state's band edges weren't searched for again with spin–orbit coupling, so its gap with that may be too wide."]}, "run_times": {"this_property": ["The learned potential PET-OMat, first guess at the structure, which DFT may not use (36 atoms): 16 s on 4 vCPUs (AMD EPYC).", "The learned potential PET-OMat, screening and relaxations of candidate slabs, 4 runs: from 2.5 min (at most 128 atoms, 1 face) to 6.3 min (at most 128 atoms, 9 faces) on 16 vCPUs (AMD EPYC), summing to 16 min.", "r²SCAN single point, 30 runs: from 26 s (72 atoms, 9 k-points, cell with vacuum) to 14 min (180 atoms, 20 k-points, cell with vacuum) on 16 vCPUs (AMD EPYC), summing to 2.3 h.", "r²SCAN single point, 3 runs (36 atoms): from 30 s (50 k-points) to 61 s (60 k-points) on 4 vCPUs (AMD EPYC), summing to 2.4 min.", "r²SCAN relaxation in a fixed cell, 16 runs (cell with vacuum): from 36 s (36 atoms, 16 k-points, 7 steps) to 11 min (108 atoms, 14 k-points, 11 steps) on 16 vCPUs (AMD EPYC), summing to 69 min.", "r²SCAN relaxation in a fixed cell, 2 runs (180 atoms, 14 k-points, cell with vacuum, 6 steps): 6.5 to 8.6 min each on 32 vCPUs (AMD EPYC).", "HSE06 single point with band energies, 2 runs (36 atoms, 18 k-points): 55 s (bands at 2 k-points) and 1.7 min (bands at 3 k-points) on 32 vCPUs (AMD EPYC).", "r²SCAN single point with band energies (36 atoms, 36 k-points, bands at 1 k-point): 31 s on 4 vCPUs (AMD EPYC).", "HSE06 single point, 3 runs (cell with vacuum): from 3.2 min (36 atoms, 16 k-points) to 21 min (72 atoms, 8 k-points) on 16 vCPUs (AMD EPYC), summing to 32 min.", "HSE06 single point (72 atoms, 8 k-points, cell with vacuum): 10 min on 32 vCPUs (Intel Xeon).", "Together these used 84 vCPU-hours.", "These runs were for 6 cuts of its faces together."]}}